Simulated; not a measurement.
{"formula": "Mg4InGa3", "space_group": "P4/mmm", "property": "plasma frequency and Fermi velocity", "method": {"name": "r²SCAN", "program": "The DFT code and BoltzTraP2 26.3.1", "known_error": "In our tests on 28 metals, its plasma frequencies missed the measured ones by 13% in the median and were mostly too high, most of all in the magnets Fe and FeSn, at 1.7 and 2.6 times the measured."}, "notes": ["BoltzTraP2 interpolated the bands from 15220 irreducible k-points. The sums over the Fermi surface are at 300 K, without spin–orbit coupling. The plasma frequency is Drude's, unscreened. All electrons are taken to have one mean free path λ, which isn't calculated. Correlations that make electrons heavier are left out."], "caution": "Some of these results are doubtful; see the notes after them.", "values": {"plasma_frequency_eV": 8.61, "rms_fermi_velocity_1e5_m_per_s": 12.9, "resistivity_times_mean_free_path_1e-16_ohm_m2": 9.19, "lowest_plasma_frequency_eV": 8.4, "highest_plasma_frequency_eV": 8.71, "resistivity_times_mean_free_path_along_best_axis_1e-16_ohm_m2": 9.04, "resistivity_times_mean_free_path_along_worst_axis_1e-16_ohm_m2": 9.5}, "structure": {"cell": {"a": 4.808, "c": 6.858}, "sites": [["Mg", "4i", 0, 0.5, 0.2623], ["In", "1a", 0, 0, 0], ["Ga", "1b", 0, 0, 0.5], ["Ga", "1c", 0.5, 0.5, 0], ["Ga", "1d", 0.5, 0.5, 0.5]], "relaxed_in": "r²SCAN", "starting_structure": "a calculated one from the Alexandria database"}, "ground_state": {"method": "r²SCAN", "program": "dft", "energy_above_hull_meV_per_atom": 64, "magnetic_order": "none"}, "notes_on_the_results": {"notes": ["The plasma frequency is 8.71 eV in the ab plane and 8.40 along c, with a root mean square of 8.61. On their own k-mesh, these sums have 0.34 states per eV and atom at the Fermi level.", "The resistivity times λ is 9.04 × 10⁻¹⁶ Ω m² in the ab plane and 9.50 along c, with a harmonic mean of 9.19.", "These figures aren't quite converged: between the two densest k-meshes that were used, the lowest, the middle and the highest plasma frequency differ by 0.29, 0.40 and 0.40 eV, and their root mean square by 4%.", "The remaining notes are on the crystal's structure and ground state.", "Started from a learned potential's guess instead, DFT relaxes the crystal into another form, with space group P4/mmm and 19.57 Å³ per atom, which is 19 meV per atom lower, and which the energy above the hull doesn't count."]}, "run_times": {"this_property": ["r²SCAN single point with band energies, 2 runs (8 atoms, 256 k-points): 12 s (bands at 60 k-points) and 14 s (bands at 135 k-points) on 4 vCPUs.", "r²SCAN single point with band energies, 18 runs (8 atoms, 256 k-points): from 7 s (bands at 320 k-points) to 40 s (bands at 2,536 k-points) on 16 vCPUs (AMD EPYC), summing to 5.9 min.", "BoltzTraP2, band interpolation and Boltzmann transport, 5 runs (8 atoms): from 11 s (7 bands, 135 irreducible k-points) to 53 s (7 bands, 2,100 irreducible k-points) on 4 vCPUs (Intel Xeon), summing to 2.0 min.", "BoltzTraP2, band interpolation and Boltzmann transport, 2 runs (8 atoms, 7 bands): 2.3 min (5,600 irreducible k-points) and 27 min (15,220 irreducible k-points) on 32 vCPUs (Intel Xeon).", "Together these used 17 vCPU-hours."]}}